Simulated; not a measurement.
{"formula": "Sc11Nb3O24", "space_group": "P1", "property": "piezoelectric response", "method": {"name": "r²SCAN, from the Berry phases and stresses of strained cells, the Born charges and the vibrations at Γ, at 0 K", "program": "dft", "known_error": "In our tests of r²SCAN on three crystals like wurtzite, d₃₃ was 2 to 20% from the measured one, and a soft crystal's coefficients, or those whose electrons' and atoms' parts largely cancel, can be much further off."}, "notes": ["The coefficients are the independent ones of one domain, in Voigt's notation, with x along a and y in the plane of a and b. e is for a held strain, and d for a free crystal. Both change sign in the inverted crystal.", "The remaining notes are on the crystal's structure and ground state.", "In a wide-gap oxide of Ti, V, Nb, Ta, Mo or W, the gap in r²SCAN is typically 0 to 15% below the measured edge of absorption, by our tests."], "structure": {"cell": {"a": 7.866, "b": 7.887, "c": 7.921, "alpha": 71.33, "beta": 72.25, "gamma": 72.31}, "sites": [["Sc", "1a", 0, 0, 0], ["Sc", "1a", 0.02, 0.7955, 0.6767], ["Sc", "1a", 0.1776, 0.3567, 0.8835], ["Sc", "1a", 0.2123, 0.1602, 0.5556], ["Sc", "1a", 0.3159, 0.971, 0.2177], ["Sc", "1a", 0.4994, 0.4954, 0.4864], ["Sc", "1a", 0.5347, 0.2833, 0.176], ["Sc", "1a", 0.6789, 0.8613, 0.3817], ["Sc", "1a", 0.7099, 0.6495, 0.0634], ["Sc", "1a", 0.8231, 0.4649, 0.7112], ["Sc", "1a", 0.8914, 0.1789, 0.3511], ["Nb", "1a", 0.0995, 0.5815, 0.2858], ["Nb", "1a", 0.3928, 0.6759, 0.8419], ["Nb", "1a", 0.6062, 0.0791, 0.7762], ["O", "1a", 0.0194, 0.2416, 0.7842], ["O", "1a", 0.0208, 0.3498, 0.4033], ["O", "1a", 0.0982, 0.1642, 0.1095], ["O", "1a", 0.1123, 0.9897, 0.4583], ["O", "1a", 0.1904, 0.8041, 0.1544], ["O", "1a", 0.2032, 0.8935, 0.7818], ["O", "1a", 0.2502, 0.5063, 0.0333], ["O", "1a", 0.2794, 0.5882, 0.6887], ["O", "1a", 0.3298, 0.4332, 0.3643], ["O", "1a", 0.3787, 0.2137, 0.6912], ["O", "1a", 0.4371, 0.0641, 0.3713], ["O", "1a", 0.4749, 0.1511, 0.0073], ["O", "1a", 0.52, 0.7443, 0.285], ["O", "1a", 0.5157, 0.8382, 0.8952], ["O", "1a", 0.588, 0.6626, 0.6169], ["O", "1a", 0.6056, 0.4887, 0.9466], ["O", "1a", 0.6918, 0.3027, 0.6441], ["O", "1a", 0.6911, 0.4024, 0.2686], ["O", "1a", 0.742, 0.9841, 0.5552], ["O", "1a", 0.7774, 0.0793, 0.1919], ["O", "1a", 0.8303, 0.9384, 0.8685], ["O", "1a", 0.8809, 0.7072, 0.1903], ["O", "1a", 0.9333, 0.5636, 0.8676], ["O", "1a", 0.9698, 0.6586, 0.5079]], "relaxed_in": "r²SCAN", "starting_structure": "a calculated one from the Materials Project"}, "values": {"largest_longitudinal_e_C_per_m2": 1.14, "largest_longitudinal_d_pC_per_N": 6.4, "largest_shear_d_pC_per_N": 9.6, "size_of_hydrostatic_d_pC_per_N": 2.6, "largest_longitudinal_g_mV_m_per_N": 20.8, "largest_thickness_coupling_k2_percent": 1.6, "largest_shear_thickness_coupling_k2_percent": 1.9, "largest_clamped_film_e31f_C_per_m2": 0.88, "largest_harvesting_figure_GPa": 2.8, "e_C_per_m2": {"e11": -0.05, "e12": 0.16, "e13": 0.18, "e14": -0.27, "e15": -0.02, "e16": 0.09, "e21": 0.21, "e22": 0.41, "e23": 0.5, "e24": -0.05, "e25": -0.16, "e26": -0.17, "e31": -0.01, "e32": -0.48, "e33": -0.29, "e34": 0.42, "e35": 0.4, "e36": -0.19}, "d_pC_per_N": {"d11": -0.5, "d12": 0.3, "d13": 0.6, "d14": -4.6, "d15": -0.4, "d16": 1.9, "d21": -0.2, "d22": 0.9, "d23": 1.5, "d24": 0.1, "d25": -2.2, "d26": -1.8, "d31": 1.1, "d32": -1.1, "d33": -1.3, "d34": 6.5, "d35": 5.9, "d36": -4.6}}, "ground_state": {"method": "r²SCAN", "program": "dft", "energy_above_hull_meV_per_atom": 8, "magnetic_order": "none"}, "notes_on_the_results": {"notes": ["Elastic constants, with the atoms free and no field: C₁₁ = 341, C₁₂ = 108, C₁₃ = 116, C₂₂ = 333, C₂₃ = 107, C₃₃ = 312, C₄₄ = 59.9, C₅₅ = 75.7 and C₆₆ = 76.8 GPa, among others.", "The longitudinal e is largest in size along (x, y, z) = (−0.34, −0.57, 0.75), at −1.14 C/m². Of that, 0.00 comes from the electrons with the atoms held, and −1.14 from the atoms' shifts.", "A plate's most nearly longitudinal thickness vibration has a coupling k² of up to 1.6%, with the plate's normal along (x, y, z) = (−0.38, −0.57, 0.73). Along it, the static permittivity with the cell held is 33.8, and the stiffness against stretching is 266 GPa. A shear thickness vibration's k² is up to 1.9%, with the normal along (x, y, z) = (0.02, −0.19, 0.98). Its motion is along (x, y, z) = (0.73, 0.68, 0.04), with an e of 0.65 C/m² in size and a stiffness at zero field of 77.9 GPa. The static permittivity along that normal is 31.9.", "In a film that its substrate holds in the plane, the transverse coefficient e₃₁,f, which is the charge on its faces for a stretch in the plane, is up to 0.88 C/m² in size, with the film's normal along (x, y, z) = (−0.37, 0.42, 0.83). With that normal, e₃₁,f is −0.88 C/m² for a stretch along (x, y, z) = (0.28, 0.90, −0.33), against +0.26 for one across that. Of the −0.88, +0.02 comes from the electrons with the atoms held, and −0.90 from the atoms' shifts. The harvesting figure e₃₁,f²/ε is up to 2.8 GPa, with the normal along (x, y, z) = (−0.26, 0.42, 0.87), where e₃₁,f is 0.87 C/m² in size and the film's relative permittivity is 31.3.", "In size, the largest longitudinal d is 6.4 pC/N, along (x, y, z) = (−0.41, −0.49, 0.77). The largest voltage coefficient g of a plate with electrodes on its faces, which is d over the free crystal's permittivity, both along its normal, is 20.8 mV m/N, along (x, y, z) = (−0.40, −0.51, 0.76). The largest shear coefficient of any cut is 9.6 pC/N in size, with the field along (x, y, z) = (−0.52, 0.09, 0.85), and the shear in a plane that contains the field. The hydrostatic coefficient, which is the polarisation that an equal pressure on all sides gives, is 2.6 pC/N in size."]}, "run_times": {"this_property": ["r²SCAN DFPT Γ-point phonons, permittivity and Born charges with their ground state (38 atoms, 3×3×3 k-mesh, further k-points of its own for the field's response): 4.9 min on 16 vCPUs (AMD EPYC).", "r²SCAN single point with Berry-phase polarisation, 13 runs (38 atoms, 4×4×4 k-mesh): 22 to 43 s each on 16 vCPUs (AMD EPYC), summing to 7.6 min.", "Together these used 3.3 vCPU-hours."]}}